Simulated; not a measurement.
{"formula": "Rh6SiB3", "space_group": "P2_1/m", "property": "optical response and colour of a metal", "method": {"name": "r²SCAN", "program": "dft", "known_error": "In our tests on 21 metals, its reflectance near 633 nm missed the measured one by 4 percentage points in the median, but by 19 to 28 in copper, TiN and AuAl₂, and in an earlier test by 38 in VN."}, "notes": ["The spectrum is that of independent particles, without local fields or spin–orbit coupling. The free electrons' damping isn't calculated, but taken as 0.1 eV. The transitions between bands are smeared by 0.1 eV, and their lifetimes, which would smooth peaks and dips, are left out.", "A reflectance is a flat surface's at normal incidence, and the colour is that of its mirror reflection in daylight. They and ε are means over polarisations. The film is free-standing and has that mean ε, and the sunlight is AM1.5G. The sphere is far smaller than the wavelength, and a value for a range is a mean over photon energy.", "The lowest plasmon is taken as the first energy at which ε₁ rises through zero with an ε₂ under 2, or under 5 if that zero is sharp. The strongest peak of energy loss can lie far higher. Over 8 eV ε₁ often grazes zero, so the plasmon can be many eV wide, and another zero could have counted. Its energy hasn't been tested against measurement."], "values": {"unscreened_plasma_energy_of_free_electrons_eV": 2.69, "least_unscreened_plasma_energy_over_polarisations_eV": 2.04, "polarisation_of_plasmon_and_onset": "in the direction in which the crystal conducts best", "lowest_plasmon_eV": 21.56, "interband_onset_eV": null, "reflectance_percent": {"450 nm": 41, "550 nm": 46, "633 nm": 53, "650 nm": 54}, "permittivity_at_633_nm": {"ε1": -2.4, "ε2": 15}, "interband_ε2": {"0.5 eV": 94, "0.75 eV": 64, "1 eV": 42, "1.25 eV": 31, "1.5 eV": 22, "2 eV": 15, "3 eV": 11, "5 eV": 10}, "plasmonic_quality_−ε1/ε2_at_633_nm": 0.16, "colour_CIELAB": {"L*": 74, "a*": 3, "b*": 6, "C*": 7}, "sunlight_absorbed_by_an_opaque_piece_percent": 43, "daylight_through_a_10_nm_film_percent": 33, "width_of_hyperbolic_range_eV": 0.0, "absorption_of_a_small_sphere_in_water_um2_per_um3": {"400 to 700 nm": 18, "700 to 1350 nm": 5.5}, "mean_interband_ε2_from_800_to_2500_nm": 47}, "structure": {"cell": {"a": 8.865, "b": 3.388, "c": 8.418, "beta": 109.65}, "sites": [["Rh", "2e", 0.0594, 0.25, 0.3935], ["Rh", "2e", 0.217, 0.25, 0.779], ["Rh", "2e", 0.4081, 0.25, 0.5718], ["Rh", "2e", 0.4374, 0.25, 0.0964], ["Rh", "2e", 0.7315, 0.25, 0.7275], ["Rh", "2e", 0.9099, 0.25, 0.0509], ["Si", "2e", 0.7835, 0.25, 0.4276], ["B", "2e", 0.4145, 0.25, 0.3298], ["B", "2e", 0.6685, 0.25, 0.0536], ["B", "2e", 0.9846, 0.25, 0.815]], "relaxed_in": "r²SCAN", "starting_structure": "a calculated one from the Alexandria database"}, "ground_state": {"method": "r²SCAN", "program": "dft", "energy_above_hull_meV_per_atom": 62, "magnetic_order": "none"}, "notes_on_the_results": {"notes": ["The free electrons' plasma energy is 2.69 eV (3.4 along b, 2.5 at 5° from c and 2.0 nearly perpendicular to the bc plane). The plasmon is given for light polarised in the direction in which the crystal conducts best. That polarisation's ε₁ first rises through zero at 2.05 eV, but with an ε₂ of 13 that is too damped to count as a plasmon. The lowest zero that is sharp, or has little loss, is the plasmon at 21.56 eV.", "For light polarised in the direction in which the crystal conducts best, the ε₂ of the transitions between bands is already over 1 at 0.3 eV, the lowest energy that is looked at, so no onset is given. A clear window, in which it stays under 1 just above the plasmon, is looked for only where the plasmon lies under 5 eV.", "At 633 nm, by axis, ε is −6.8 + 15i at 6° from c, −1.4 + 14i along b and 1.0 + 17i nearly perpendicular to the bc plane. Depending on the polarisation, the reflectance runs from 50 to 60%, a contrast of 10 points.", "The absorption of a small sphere of it in water has no strong, clear peak between 0.5 and 5 eV, but rises to 40 μm² per μm³ by 5 eV. The sphere's plasmon needs ε₁ near −3.5 and a small ε₂.", "From 5.69 eV to 7.39 eV, ε₁ is negative for one polarisation and positive for another, and that is the widest of several such stretches. But to count as hyperbolic it has to be larger in size than ε₂ in both, and no such range is 0.05 eV wide. Within that stretch it comes nearest at 6.55 eV, where ε is −1.2 + 9.5i along b and 1.2 + 9.1i at 4° from c."]}, "run_times": {"this_property": ["r²SCAN single point with independent-particle optics (20 atoms, 264 k-points, 132-point k-mesh for the optics, 254 bands, k·p interpolation between the k-points): 44 s on 16 vCPUs (AMD EPYC)."]}}